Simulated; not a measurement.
{"formula": "Bi14MoO24", "space_group": "P1", "property": "spin–orbit splittings at the band edges", "method": {"name": "r²SCAN with spin–orbit coupling", "program": "dft", "known_error": "In our tests on 11 semiconductors with no atom heavier than tellurium, r²SCAN's split-off energies were typically 5% under the measured ones (in Carrier and Wei, arXiv:cond-mat/0403409), while its gaps are usually too narrow, and its spin splittings have had only one test against measurement (Sakano et al., arXiv:1205.3005)."}, "notes": ["The bands, and so the gap, were made self-consistent with spin–orbit coupling, with no atom moved.", "Coordinates of k are in the reciprocal axes of the conventional cell.", "The remaining notes are on the crystal's structure and ground state.", "With spin–orbit coupling a gap in r²SCAN is usually too narrow, so it needn't be nearer the real one than the gap without."], "caution": "The crystal's structure or ground state is in some doubt; see the notes after the results.", "values": {"r²SCAN_gap_without_the_coupling_eV": 3.15, "r²SCAN_gap_with_the_coupling_eV": 2.83, "valence_top_at": "near k = (0.04, 0.04, 0.29)", "conduction_bottom_at": "near k = (−0.42, 0.5, 0.04)", "valence_spin_splitting_meV": 45, "conduction_spin_splitting_meV": 19, "conduction_spin_splitting_coefficient_α_eV_Å": 0.21}, "structure": {"cell": {"a": 8.767, "b": 8.793, "c": 10.585, "alpha": 65.77, "beta": 65.8, "gamma": 89.85}, "sites": [["Bi", "1a", 0, 0, 0], ["Bi", "1a", 0.0249, 0.4947, 0.6617], ["Bi", "1a", 0.1157, 0.9342, 0.3539], ["Bi", "1a", 0.1979, 0.4081, 0.9973], ["Bi", "1a", 0.25, 0.8349, 0.6611], ["Bi", "1a", 0.3368, 0.339, 0.3229], ["Bi", "1a", 0.4061, 0.8055, 0.0034], ["Bi", "1a", 0.5345, 0.7504, 0.318], ["Bi", "1a", 0.5992, 0.2128, -0.0007], ["Bi", "1a", 0.6788, 0.7156, 0.6681], ["Bi", "1a", 0.745, 0.1459, 0.3212], ["Bi", "1a", 0.8145, 0.6225, 0.9784], ["Bi", "1a", 0.9042, 0.0591, 0.6675], ["Bi", "1a", 0.942, 0.5545, 0.3175], ["Mo", "1a", 0.4839, 0.3031, 0.6315], ["O", "1a", 0.0099, 0.8743, 0.8229], ["O", "1a", 0.0727, 0.5807, 0.816], ["O", "1a", 0.0896, 0.399, 0.4183], ["O", "1a", 0.1386, 0.7688, 0.1698], ["O", "1a", 0.1646, 0.0316, 0.5088], ["O", "1a", 0.226, 0.7328, 0.5081], ["O", "1a", 0.2713, 0.209, 0.6973], ["O", "1a", 0.2882, 0.2733, 0.1709], ["O", "1a", 0.3545, 0.6484, 0.9067], ["O", "1a", 0.4717, 0.9462, 0.1619], ["O", "1a", 0.4674, 0.6065, 0.1565], ["O", "1a", 0.4873, 0.4663, 0.6887], ["O", "1a", 0.581, 0.3951, 0.4268], ["O", "1a", 0.5886, 0.9032, 0.4164], ["O", "1a", 0.5984, 0.1497, 0.7002], ["O", "1a", 0.645, 0.2733, 0.1527], ["O", "1a", 0.711, 0.8171, 0.8247], ["O", "1a", 0.769, 0.516, 0.8177], ["O", "1a", 0.7994, 0.7841, 0.1472], ["O", "1a", 0.8468, 0.1549, 0.9057], ["O", "1a", 0.8663, 0.9766, 0.5079], ["O", "1a", 0.9229, 0.6742, 0.5084], ["O", "1a", 0.9603, 0.0917, 0.1755], ["O", "1a", 0.9832, 0.4619, 0.1449]], "relaxed_in": "r²SCAN", "starting_structure": "a calculated one from the Materials Project"}, "ground_state": {"method": "r²SCAN", "program": "dft", "energy_above_hull_meV_per_atom": 0, "magnetic_order": "none"}, "notes_on_the_results": {"notes": ["Without the coupling, neither edge is a threefold level that lies clear of the other bands, so no split-off energy is given.", "Spins at the valence edge: the band's two branches lie 45 meV apart. The edge lies 0.186 Å⁻¹ from the zone-boundary point k = (0, 0, 0.5), where time reversal makes them meet, and 50 meV higher than the band there. That is more than the splitting, so the edge has been moved by something else, and no linear coefficient describes it. Close to that point the band's branches part by 2αk, with α of 0.34 eV Å roughly along [2 2 −3], 0.20 roughly along [0 3 1], and 0.11 at right angles to both, which doesn't count as the edge's.", "Spins at the conduction edge: the band's two branches lie 19 meV apart. The edge lies 0.060 Å⁻¹ from the zone-boundary point k = (0.5, −0.5, 0), where time reversal makes them meet, and 4.5 meV lower than the band there. Near that point they part by 2αk, with a linear coefficient α of 0.21 eV Å roughly along [2 −3 2], 0.14 roughly along [1 2 1], and next to nothing at right angles to both. The spins mix Rashba's pattern with Dresselhaus's. Their component along any one axis makes up at most 70% of their squared length, with each direction of k weighted by its splitting squared. Rashba's pattern makes up 33% of the spins' squared length, with the same weights.", "The remaining notes are on the crystal's structure and ground state.", "The ground state's band edges weren't searched for again with spin–orbit coupling, so its gap with that may be too wide.", "Without spin–orbit coupling, a wide gap in r²SCAN of an oxide of Bi is typically within about 10% of the measured edge of absorption."]}, "run_times": {"this_property": ["r²SCAN+SOC single point with band energies (39 atoms, 3×3×3 k-mesh, with a search for the band edges over many further k-points): 9.0 min on 16 vCPUs (AMD EPYC)."]}}